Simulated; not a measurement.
{"formula": "TiV3W4", "space_group": "Pmmm", "property": "Bader charges", "method": {"name": "r²SCAN, with Bader's analysis of the density", "program": "our DFT code", "known_error": "In our tests on over 100 crystals, our DFT code's and VASP's mean charges of an element differed by 0.01 e in the median, and by about 0.3 e at most, in perchlorates, where our DFT code's match a calculation with all the electrons."}, "notes": ["Sites are numbered by element in the order of the structure's list, and are given only where an element's atoms differ by 0.05 e or more.", "A Bader charge is not an oxidation state: in a salt it's usually smaller, and in an alloy it also counts how the atoms share the space.", "Our own script averages the atoms' charges, and gives any maximum of the density on a bond between two like atoms of a non-metal or metalloid to those atoms.", "Electrons between the atoms, as in an electride, count as an atom's unless the density has a maximum there.", "The values leave out spin–orbit coupling."], "values": {"mean_charges_e": {"Ti": 1.16, "V": 0.72, "W": -0.83}, "charges_of_unlike_sites_e": {"W1": -0.97, "W2": -0.7, "W3": -0.82}, "mean_basin_volumes_Å3": {"Ti": 9.5, "V": 10.3, "W": 19.4}}, "structure": {"cell": {"a": 3.084, "b": 4.391, "c": 8.719}, "sites": [["Ti", "1a", 0, 0, 0], ["V", "1c", 0, 0, 0.5], ["V", "2r", 0, 0.5, 0.2501], ["W", "1f", 0.5, 0.5, 0], ["W", "1h", 0.5, 0.5, 0.5], ["W", "2s", 0.5, 0, 0.2587]], "relaxed_in": "r²SCAN", "starting_structure": "a calculated one from the Alexandria database"}, "ground_state": {"method": "r²SCAN", "program": "our DFT code", "energy_above_hull_meV_per_atom": 61, "magnetic_order": "none"}, "run_times": {"this_property": ["Our DFT code, r²SCAN single point with Bader charges (8 atoms, 704 k-points): 34 s on 4 vCPUs (AMD EPYC)."]}}